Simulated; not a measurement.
{"formula": "La2Ir5Si4", "space_group": "Fmmm", "property": "electric field gradients and quadrupole couplings", "method": {"name": "r²SCAN", "program": "dft", "known_error": "These runs use's own PAW data, which differ from the ground state's."}, "notes": ["The gradients are for atoms at rest. Vzz is the tensor's principal value of largest size. A coupling is the size of eQVzz/h, for the isotope's tabulated quadrupole moment Q (Stone, IAEA, INDC(NDS)-0833, 2021). A site's number counts its element's sites in the structure's order.", "Spin–orbit coupling is left out, which can move the gradients at and beside Ir. In our tests it moved some heavy elements' by next to nothing, and Bi's in Bi₂Se₃ by over half."], "caution": "Some of these results are doubtful; see the notes after them.", "values": {"sites": {"La": {"Vzz_1e21_V_per_m2": 9.27, "asymmetry": 0.97, "isotope": "139La", "quadrupole_coupling_size_MHz": 46.2, "highest_NQR_line_MHz": 8.9}, "Ir1": {"Vzz_1e21_V_per_m2": 7.72, "asymmetry": 0.29, "Vzz_axis": "along b", "isotope": "191Ir", "quadrupole_coupling_size_MHz": 152, "highest_NQR_line_MHz": 77.2}, "Ir2": {"Vzz_1e21_V_per_m2": -15.1, "asymmetry": 0.93, "Vzz_axis": "at 68° to its shortest bond (to Si)", "isotope": "191Ir", "quadrupole_coupling_size_MHz": 298, "highest_NQR_line_MHz": 169}, "Ir3": {"Vzz_1e21_V_per_m2": -12.2, "asymmetry": 0.08, "Vzz_axis": "along a", "isotope": "191Ir", "quadrupole_coupling_size_MHz": 241, "highest_NQR_line_MHz": 120}, "Si": {"Vzz_1e21_V_per_m2": -3.82, "asymmetry": 0.9}}}, "structure": {"cell": {"a": 5.656, "b": 9.888, "c": 14.053}, "sites": [["La", "8i", 0, 0, 0.37], ["Ir", "4a", 0, 0, 0], ["Ir", "8e", 0.25, 0.25, 0], ["Ir", "8f", 0.25, 0.25, 0.25], ["Si", "16m", 0, 0.1608, 0.129]], "relaxed_in": "r²SCAN", "starting_structure": "a calculated one from the Alexandria database"}, "ground_state": {"method": "r²SCAN", "program": "dft", "energy_above_hull_meV_per_atom": 89, "magnetic_order": "none"}, "notes_on_the_results": {"notes": ["By Löwdin's projections in the DFT code, Ir1's d orbitals hold 8.05 electrons, and dxy + dx²−y² − (dxz + dyz)/2 − dz² is +0.20, with z along the axis of Vzz; Ir2's d orbitals hold 8.08 electrons, and dxy + dx²−y² − (dxz + dyz)/2 − dz² is −0.03, with z along the axis of Vzz; Ir3's d orbitals hold 8.14 electrons, and dxy + dx²−y² − (dxz + dyz)/2 − dz² is +0.18, with z along the axis of Vzz. These counts move charge from anions to cations, so they compare only between sites with like neighbours, and to about 0.03 electron. A positive imbalance makes Vzz more positive, but uneven p orbitals, which aren't counted, often outweigh it.", "The gradient at Ir1, Ir2 and Ir3 is less sure than the known error says.", "At La and Si, a coarser mesh of k-points may change the gradient by up to a quarter, or by 0.04 × 10²¹ V/m² where it is small.", "Where the asymmetry is near 1, Vzz's sign and axis say little."]}, "run_times": {"this_property": ["r²SCAN single point with electric field gradients (11 atoms, 1,152 k-points): 2.8 min on 4 vCPUs (Intel Xeon).", "r²SCAN single point with electric field gradients on a coarser k-mesh as a check (11 atoms, 480 k-points): 48 s on 4 vCPUs (Intel Xeon).", "r²SCAN single point (11 atoms, 480 k-points): 22 s on 4 vCPUs (AMD EPYC).", "Together these used 16 vCPU-minutes."]}}